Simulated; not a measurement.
{"formula": "CdSnAs2", "space_group": "I-42d", "property": "point defect", "of": {"defect": "Cd vacancy"}, "method": {"name": "r²SCAN+rVV10 supercell at one k-point, searched from several starting structures in PBEsol, corrected for its size, and set against HSE06's band edges, with the energies of the states that are stable or nearly so from a larger supercell of 96 atoms", "program": "VASP 6.6.1, with our DFT code for the band edges and the permittivity, and pydefect 0.10.1 for the correction", "known_error": "This sort of defect wasn't checked systematically, but donors' levels deeper than 0.1 eV were 0.4 eV from measured ones on average, and anion vacancies' 0.6 eV; formation energies were 0.5 eV off for Schottky and Frenkel pairs, nearly all in halides, and a like calculation of neutral oxygen vacancies was 0.8 eV off; those tests had no larger supercell and no host whose gap r²SCAN closes."}, "notes": ["At a charge of 0 or above, the vacancy's holes can bond the anions around it in many ways. So further starting structures brought those anions together, or moved one towards the empty site. The most promising new structures, if any, were also relaxed in r²SCAN+rVV10, and count where it finds them clearly lower. A still lower one isn't ruled out.", "The values leave out spin–orbit coupling."], "caution": "Some of these results are doubtful; see the notes after them.", "structure": {"cell": {"a": 6.116, "c": 11.964}, "sites": [["Cd", "4a", 0, 0, 0], ["Sn", "4b", 0, 0, 0.5], ["As", "8d", 0.2541, 0.25, 0.125]], "relaxed_in": "r²SCAN+rVV10", "starting_structure": "a calculated one from the Materials Project"}, "values": {"host_band_gap_eV": 0.27, "stable_charges": [0, -1, -2], "transition_levels": [{"charges": "0/-1", "above_valence_band_eV": 0.02, "below_conduction_band_eV": 0.25, "kind": "shallow acceptor"}, {"charges": "-1/-2", "above_valence_band_eV": 0.08, "below_conduction_band_eV": 0.19, "kind": "shallow acceptor"}], "formation_energy_with_fermi_level_at_valence_band_top_eV": {"+2": 2.12, "0": 1.97, "-1": 1.99, "-2": 2.08}, "formation_energy_with_fermi_level_in_mid_gap_eV": 1.8, "growth_for_these_energies": {"favours_the_defect": "most", "chemical_potentials_from_elements_at_0_K_eV": {"Cd": -0.52}, "in_equilibrium_with": ["solid SnAs from the Materials Project", "solid SnAs₃ (structure by analogy)"]}, "opposite_growth": {"chemical_potentials_from_elements_at_0_K_eV": {"Cd": -0.02}, "in_equilibrium_with": ["elemental Sn", "solid Cd₃As₂ from the Materials Project"], "adds_to_formation_energy_eV": 0.5}}, "ground_state": {"method": "r²SCAN+rVV10", "program": "our DFT code", "energy_above_hull_meV_per_atom": 0, "magnetic_order": "none"}, "notes_on_the_results": {"notes": ["Charges from +2 to −2 were calculated, in a supercell of 48 atoms whose images lie 11.4 Å apart. There, at one mean-value k-point, away from Γ, VASP relaxed 17 defect structures with PBEsol, and then, with r²SCAN+rVV10, the best at each charge that the defect held. A relaxation stops, often at its first step in the second functional, once it is predicted to gain under 4 meV more in the first or 8 meV in the second, and that gain is counted. One that runs out of steps may have up to 50 meV left. The size correction (after Kumagai and Oba) uses a static permittivity of 15.5 to 17.0 by axis, from our DFT code's perturbation theory with r²SCAN. That functional gives this crystal next to no gap, so the permittivity is a rough one, from a coarse k-mesh that avoids the points of high symmetry.", "Aligned by the mean electrostatic potential, HSE06's valence-band top lies 0.14 eV below r²SCAN+rVV10's, and its conduction-band bottom 0.11 eV above r²SCAN+rVV10's, whose gap is 0.02 eV with the supercell's settings. Since its bands meet or nearly do, r²SCAN+rVV10's edges needn't be the same states as HSE06's, so whatever rests on them is rough. Unless it is said below, a deep level stays put while those edges move, so its depth changes by that edge's shift.", "With r²SCAN+rVV10, VASP also relaxed the states that are stable or nearly so in a larger supercell, of 96 atoms whose images lie 14.3 Å apart, and corrected them likewise. That changed their energies by +0.01 eV at +2, +0.04 eV at +1, +0.11 eV at 0 and −0.01 eV at −2. The results include those changes, while the structures and any other state's energy are the first cell's. Counting from the valence-band top, the first cell alone gave (0/−1) shallow, about 0.02 eV from the valence-band top by a hydrogen-like model; (−1/−2) shallow, about 0.082 eV from the valence-band top by a hydrogen-like model.", "The level (0/−1) is shallow: no deeper state of its hole was found by a search that began in PBEsol, and a hydrogen-like model with a calculated band mass of 0.38 free-electron masses binds it by roughly 0.02 eV. The level (−1/−2) is shallow: no deeper state of its hole was found by a search that began in PBEsol, and a hydrogen-like model with a calculated band mass of 0.38 free-electron masses binds it by roughly 0.082 eV.", "At a charge of −2, its 4 nearest As (at first 2.64 Å away) move about 0.4 Å inwards.", "At a charge of +2 it or the atoms near it can rearrange, but the best such structure that was found misses being stable by 0.15 eV where it comes nearest: one As atom nearby moves 2.6 Å, into the empty site, and then has 3 As at 2.52 to 2.57 Å.", "With the Fermi level at the valence-band top, the formation energy is 2.05 eV at a charge of +1. By these runs that charge is never stable, and in a larger cell the defect may not keep it.", "With so narrow a gap in r²SCAN the bands are far from parabolic, so the band mass is rough, and so is a shallow level's depth. Only the nearest neighbours are listed, so longer bonds may be left out.", "The remaining notes are on the crystal's structure and ground state.", "The ground state's bands, in r²SCAN+rVV10, touch or overlap only slightly, and that functional can close a real gap."]}, "run_times": {"this_property": ["Our DFT code, r²SCAN single point, 2 runs (8 atoms): 5 s (75 k-points) and 12 s (432 k-points) on 4 vCPUs (AMD EPYC).", "Our DFT code, r²SCAN single point with band energies, 2 runs (8 atoms, 200 k-points): 11 s (bands at 112 k-points) and 23 s (bands at 301 k-points) on 16 vCPUs (Intel Xeon).", "Our DFT code, r²SCAN single point with band energies, 3 runs (8 atoms): from 7 s (75 k-points, bands at 4 k-points) to 15 s (200 k-points, bands at 15 k-points) on 4 vCPUs (AMD EPYC), summing to 31 s.", "Our DFT code, HSE06 single point (8 atoms, 75 k-points): 20 s on 16 vCPUs (AMD EPYC).", "Our DFT code, HSE06 single point with band energies, 3 runs (8 atoms, 75 k-points, bands at 3 k-points): 41 to 86 s each on 16 vCPUs, summing to 3.5 min.", "Our DFT code, r²SCAN DFPT permittivity and Born charges with their ground state (8 atoms, 32 k-points): 4.8 min on 4 vCPUs (AMD EPYC).", "Our DFT code, r²SCAN DFPT Γ-point phonons with their ground state (8 atoms, 32 k-points): 13 min on 4 vCPUs (AMD EPYC).", "pydefect, finite-size charge corrections, 16 runs: 2 to 3 s each on 4 vCPUs (AMD EPYC), summing to 38 s.", "Its runs, timed or not, include those on the perfect crystal, and any on an element, but not those behind its hull of competing phases."]}}